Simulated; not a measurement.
{"formula": "Rb3Ag2SnCl9", "space_group": "P-3m1", "property": "orbital make-up of the electronic states", "method": {"name": "r²SCAN+rVV10, with Löwdin's projections of the states", "program": "our DFT code", "known_error": "In our tests on 61 crystals, our DFT code and VASP agreed within 0.05 eV on a centre and 1 point on a share nine times in ten, but another choice of orbitals often changes a share by 10 to 60% of itself, and typically moves a centre by 0.1 eV, or by 0.3 for an early metal's d and 0.7 for a metal's p."}, "notes": ["Our DFT code projects the states on free atoms' orbitals, made orthogonal by Löwdin's method, and our own script averages over energy, so counts and shares are approximate.", "A shell's centre is the mean energy of the middle 80% of its filled states, over all its element's atoms, and its marks are the means around their 10% and 90% points. Its count includes its share of the bonds, so a formally empty shell has one too.", "Energies are from the Fermi level, and states are counted down to −12 eV, or −17 for Rb 4p, Sn 5s, Sn 5p and Cl 3p. A shell may have gaps between its marks, so its centre is a mean and needn't be a level. Weight in a distant band can pull a mark far out, and the centre too.", "Densities of states are of both spins, and are converged to about 5%, except beside narrow peaks and in dips. Those at the Fermi level are averaged over about 0.1 eV, so beside a steep edge they take in its tail.", "The empty d shell of Rb isn't projected on, though those of Ca, Sr and Ba are. So the other atoms' figures take in part of that weight, and can read up to about a fifth higher than they would beside one of those three.", "The rest of the states lies in shells that aren't named, such as most elements' outer s, or in no orbital, as between the atoms. Most metals' empty p shells aren't projected on, so their neighbours' counts and shares take in part of that weight.", "These states are calculated without spin–orbit coupling, which would split Rb 4p and Sn 5p.", "The remaining notes are on the crystal's structure and ground state.", "r²SCAN+rVV10 puts Cu's and Ag's filled d levels too high, so such a compound's gap is typically 1 to 2 eV too narrow, and can close."], "caution": "Some of these results are doubtful; see the notes after them.", "values": {"filled_shells": {"Rb 4p": {"electrons_per_atom": 6.0, "centre_eV": -10.43, "lower_mark_eV": -10.5, "upper_mark_eV": -10.3}, "Ag 4d": {"electrons_per_atom": 9.8, "centre_eV": -2.66, "lower_mark_eV": -4.3, "upper_mark_eV": -1.2}, "Sn 5s": {"electrons_per_atom": 1.1, "centre_eV": -9.37, "lower_mark_eV": -16.7, "upper_mark_eV": -4.2}, "Sn 5p": {"electrons_per_atom": 1.8, "centre_eV": null, "lower_mark_eV": null, "upper_mark_eV": -3.9}, "Cl 3p": {"electrons_per_atom": 5.6, "centre_eV": -3.2, "lower_mark_eV": -5.2, "upper_mark_eV": -1.6}}, "states_at_the_fermi_level_per_eV_per_atom": 0.057, "mean_states_per_eV_per_atom_in_ranges_from_the_fermi_level": {"−1.5 to 0 eV": 0.19, "−0.3 to 0 eV": 0.39, "0 to 0.3 eV": 0.023, "0 to 1.5 eV": 0.073}, "shares_at_the_fermi_level_percent": {"Cl 3p": 54, "Ag 4d": 41, "Sn 5s": 2, "Sn 5p": 1, "the rest": 3}, "states_at_the_fermi_level_per_eV_per_atom_of_its_element": {"Ag 4d": 0.17, "Sn 5s": 0.014, "Sn 5p": 0.004, "Cl 3p": 0.051}}, "structure": {"cell": {"a": 7.311, "c": 8.999}, "sites": [["Rb", "1a", 0, 0, 0], ["Rb", "2d", "1/3", "2/3", 0.2886], ["Ag", "2d", "1/3", "2/3", 0.8367], ["Sn", "1b", 0, 0, 0.5], ["Cl", "3e", 0.5, 0, 0], ["Cl", "6i", 0.1597, 0.8403, 0.6583]], "relaxed_in": "r²SCAN+rVV10", "starting_structure": "a calculated one from the Alexandria database"}, "ground_state": {"method": "r²SCAN+rVV10", "program": "our DFT code", "energy_above_hull_meV_per_atom": 49, "magnetic_order": "none"}, "notes_on_the_results": {"notes": ["Part of Sn 5p lies far down, among the s bands, which pull its lower mark down to −16.0 eV, and can pull its centre too, which comes out at −8.90 eV, so neither is given as a value.", "Averaged over about 0.1 eV, the curve that gives the ranges' means has 0.161 at its own Fermi level, so the figures at the Fermi level depend much on how the states are smeared and sampled.", "Within 1.5 eV of the Fermi level the density of states, per eV and atom and averaged over about 0.1 eV, is highest (0.46) at the lower end of that range. Within 1.5 eV of the Fermi level it is lowest (0.022) at +0.15 eV."]}, "run_times": {"this_property": ["Our DFT code, r²SCAN+rVV10 single point with density of states (15 atoms, 144 k-points, 968-point k-mesh for the density of states): 54 s on 16 vCPUs (Intel Xeon)."]}}